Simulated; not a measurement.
{"formula": "CdSe", "space_group": "P6_3mc", "property": "a calculation that gave no result", "of": {"calculation": "a search for hops in a learned potential", "settings": {"ion": "Se", "by": "interstitial"}}, "method": {"name": "a search for hops in a learned potential, for the crystal as relaxed in r²SCAN+rVV10", "program": "UPET 0.3.1, and the DFT code"}, "caution": "The crystal's structure or ground state is in some doubt; see the notes after the results.", "structure": {"cell": {"a": 4.317, "c": 7.041}, "sites": [["Cd", "2b", "1/3", "2/3", 0], ["Se", "2b", "1/3", "2/3", 0.3759]], "relaxed_in": "r²SCAN+rVV10", "starting_structure": "a measured one from the Crystallography Open Database"}, "ground_state": {"method": "r²SCAN+rVV10", "program": "dft", "energy_above_hull_meV_per_atom": 0, "magnetic_order": "none"}, "notes_on_the_results": {"notes": ["No barrier is given for interstitial Se, since the search in the learned potential failed to reach the saddle of a hop that may decide the barrier, and a second search, in PET-OMat, gave no sound path either. So DFT had no sound path to calculate. The search ran in the learned potential PET-MAD, in a supercell of 48 atoms that repeats every 11.1 Å, with the crystal's lattice held. The interstitial and its saddles were then relaxed again in a cell of 192 atoms (18.6 Å), whose energies are given. The potential has no notion of charge. The interstitial can rest in several forms. Form A is a pair of Se atoms 2.44 Å apart that share one Se site. Form B, which is 0.18 eV higher, is a pair of Se atoms 2.35 Å apart that share one Se site. Energies are counted from the interstitial's lowest form. The interstitial's lowest hops are one from form A to form A, of 2.04 Å along a, with its saddle at 0.19 eV; one from form B to form B, of 1.44 Å along a, at 0.23 eV; one from form B to form B, of 1.16 Å along a, at 0.25 eV; one from form A to form B, of 1.52 Å, at 0.25 eV; one from form A to form A, in which 3 atoms move together, by 1.87, 1.34 and 1.34 Å, at 0.39 eV. Of 40 candidate hops, 22 were followed to a saddle, and 9 of those proved to be several hops in a row. As the potential relaxes them, without DFT, the hops that it followed to a saddle cross the crystal in the ab plane at 0.39 eV, which is at best an upper limit. That figure doesn't count as a value. Halfway along, and roughly relaxed by the potential in the smaller cell, 2 hops whose saddles weren't reached lie at 0.25 eV and 0.29 eV. The search broke down there, so that is no result. Every barrier, place, length and energy here, but the perfect crystal's, comes from structures that the learned potential relaxed and DFT didn't. Fixed settings of the search for hops, unless a run says otherwise: BFGS relaxes the defect's forms to 0.015 eV/Å or for 150 steps, whichever comes first. A band starts with 5 to 9 images between its ends, and has springs of 1 eV/Å² and the improved tangent. FIRE moves it to 0.3 eV/Å or for 25 steps, and then, with its top image climbing and looser limits for the others, to 0.04 eV/Å or for 80 steps. A band that passes a resting place is split there. A top image that hasn't settled is then moved on its own, by BFGS. A hop is given up if its ends relax to other places, if over 0.12 eV/Å is left on its top image, or if an atom jumps over 2.2 Å between images. In a larger cell BFGS relaxes each form and saddle to 0.01 eV/Å or for 110 steps, with a saddle kept from moving along its band. Any band still running 120 minutes into the search is stopped, and so is any relaxation at 180 minutes. Within one search, any second potential only recalculates the energies, with no atom moved, and its figures aren't given here.", "The remaining notes are on the crystal's structure and ground state.", "At its size, the gap in r²SCAN+rVV10 is typically 20 to 40% too narrow, by our tests, and can be under half the real one."]}, "run_times": {"this_calculation": ["The learned potential PET-MAD, relaxations and nudged elastic bands for an interstitial's hops (49 atoms, at least 22 paths, minima and saddles relaxed again with 193 atoms): 17 min on 16 vCPUs (Intel Xeon).", "The learned potential PET-OMat, relaxations and nudged elastic bands for an interstitial's hops (49 atoms, at least 23 paths, minima and saddles relaxed again with 193 atoms): 13 min on 16 vCPUs (Intel Xeon).", "Together these used 7.8 vCPU-hours."]}}